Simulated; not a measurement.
{"stack_from_the_bottom_up": "Ir(111) | Si-terminated CoSi2(111)", "subject": "The electrical resistance and the adhesion of a clean, sharp join of two conductors, as at the floor of a via in a chip's wiring.", "series": ["Sharp joins with Ir(111) (what changes is the other conductor, and with it the match of the lattices)", "Sharp joins with Si-terminated CoSi2(111) (what changes is the other conductor, and with it the match of the lattices)"], "method": {"structure": "Plane-wave PAW r²SCAN in our DFT code, at 0 K, with a smooth cutoff centred on 570 eV and no spin–orbit coupling. The slab has 149 atoms and 84 Å², with vacuum beyond it and a dipole correction. Its crystals share one plane lattice, at which each bulk was relaxed along the normal. Each lead's outer planes keep that bulk's spacing, and the upper ones move as one block. The rest was relaxed with 12 k-points in the plane and 0.2 eV of Gaussian smearing, without spin.", "search": "The learned potentials PET-MAD-XS and PET-MAD proposed forms, in 360 relaxations and short anneals. Those varied each crystal's translation and twin, and the number of each lead's atoms at its face (by whole formula units), which come from or go to its bulk. 2 of 2 independent searches ended within 0.01 J/m² of PET-MAD's lowest. r²SCAN relaxed 7 forms, and the lowest that kept both leads' crystals whole is given. The faces, their terminations and orientation, and the repeat were chosen, and not searched. The interfaces were kept sharp, so mixing and reaction weren't tried.", "resistance": "Landauer transmission at zero bias between two semi-infinite perfect crystals, from plane-wave PAW DFT in our DFT code, in r²SCAN, PBEsol, LAK (the meta-GGA of Lebeda, Aschebrock and Kümmel) and PBEsol+SOC (with spin–orbit coupling), all on one structure. The junction's potential comes from a slab of 277 atoms, with about 15 Å or more of each crystal, k-points that span 38 Å or more, a Gaussian smearing of 0.1 eV and no search for lower electronic states. Each crystal's potential comes from a bulk run of its own. The plane waves fade out smoothly around 570 eV in r²SCAN, 390 eV in PBEsol, 570 eV in LAK and 390 eV in PBEsol+SOC. The conductance per area, G, is averaged over the electrons' energies at 300 K, with the atoms at rest, and is summed over 74 inequivalent k-points in r²SCAN, on a fixed mesh of 12×12. With G₁ and G₂ the perfect crystals' ballistic conductances, the specific resistance is 1/G − (1/G₁ + 1/G₂)/2, a formula that takes the arriving electrons' directions to be randomised. 1 fΩ m² is 10⁻¹⁵ Ω m².", "adhesion": "The work of adhesion parts two materials. A bare lead is left with a perfect, pure face, for which any atoms come from or go to its bulk. Each half keeps the stack's plane lattice, and was shaken and relaxed by r²SCAN, with no search for reconstructions. The energies are single points with 22 k-points and 0.15 eV of smearing, extrapolated to none, each with a search for lower electronic states, which tries other magnetic orders in r²SCAN only. PBEsol and RPBE use r²SCAN's structures, scaled evenly to their own mean volume of the two leads."}, "checks_and_errors": {"resistance": "This method missed its lab check. On sharp joins of 27 pairs of elemental metals, the main method differed from the resistances measured in cold, mostly sputtered multilayers by a factor of 1.8 on average, with 16 too high, and several off by over threefold. A magnet counted by a quarter of the sum of its two spins' resistances. Without the 4 pairs that mix most in those samples the mean factor was 1.6. Where two pairs' measurements differ by over 75%, it ordered them rightly 83% of the time. Through a layer of h-BN it was many orders of magnitude under the one measurement, whose transferred sheet may not have been in clean contact. We found no usable measurement for a conducting liner, a residue or a compound's join. As a second code, SIESTA with TBtrans repeated 88 of our smaller junctions in PBEsol, on the same structures and by the same formula. Of those, 53 had a liner or residue, and 81 were drawn at random. It gave no result on 2 more. It hadn't finished 2 more. Our DFT code's whole resistance differed from SIESTA's by a median 1.9%, and by at most 17%.", "adhesion": "Works of adhesion missed our lab check, on 12 similar pairs, nearly all with Cu. Clean cells at 0 K differed from the measurements, most of which were made hot, by 99% of their size on average (10 too high).", "our_tests_of_these_stacks": "In 12 stacks, longer leads with refined k-points moved the resistance by under 4%, but by 9% through graphene. In eight, denser k-points moved the work by under 1%. Relaxing 4 Å more of each lead moved the work by up to 3%, and the resistance by up to 4% in six joins and by 5, 9 and 21% through three crystalline films. In 12 joins drawn at random, a search of twice the effort from another seed found a form over 0.01 J/m² lower once, by 0.02 J/m². Another orientation can change both values far more. ", "limits": "A real join is often rough, mixed or contaminated. A small repeat has no widely spaced misfit dislocations, and fixes the crystals' orientation and strain."}, "layers_in_r²SCAN": {"lower Ir": {"crystal": "fcc", "surface_cells": 13, "principal_strains_in_the_plane_percent": [0.7, 0.7], "strain_along_the_normal_percent": -0.4}, "upper CoSi2": {"crystal": "fluorite", "surface_cells": 7, "principal_strains_in_the_plane_percent": [-0.7, -0.7], "strain_along_the_normal_percent": 0.6, "least_angle_between_its_closest_rows_and_those_of_the_crystal_below_deg": 5}, "atoms_added_to_the_lower_and_the_upper_lead's_perfect_face": [0, 0]}, "resistance": {"by_method": {"r²SCAN": {"specific_resistance_fOhm_m2": 1.44, "conductance_per_fOhm_m2": 0.4324, "perfect_crystal's_ballistic_conductance_per_fOhm_m2": {"lower Ir": 1.86, "upper CoSi2": 0.824}, "percent_of_channels_reflected": {"lower Ir": 76.8, "upper CoSi2": 47.6}, "percent_that_must_reflect_for_want_of_a_channel_at_the_same_wavevector_of_this_cell": {"lower Ir": 56.0, "upper CoSi2": 0.0}, "change_in_the_resistance_on_every_other_k_point_percent": 0.2}, "PBEsol": {"specific_resistance_fOhm_m2": 1.38, "conductance_per_fOhm_m2": 0.445, "perfect_crystal's_ballistic_conductance_per_fOhm_m2": {"lower Ir": 1.88, "upper CoSi2": 0.832}, "percent_of_channels_reflected": {"lower Ir": 76.4, "upper CoSi2": 46.5}, "percent_that_must_reflect_for_want_of_a_channel_at_the_same_wavevector_of_this_cell": {"lower Ir": 56.0, "upper CoSi2": 0.0}, "change_in_the_resistance_on_every_other_k_point_percent": 0.0}, "LAK": {"specific_resistance_fOhm_m2": 1.5, "conductance_per_fOhm_m2": 0.4191, "perfect_crystal's_ballistic_conductance_per_fOhm_m2": {"lower Ir": 1.83, "upper CoSi2": 0.819}, "percent_of_channels_reflected": {"lower Ir": 77.1, "upper CoSi2": 48.8}, "percent_that_must_reflect_for_want_of_a_channel_at_the_same_wavevector_of_this_cell": {"lower Ir": 55.0, "upper CoSi2": 0.0}, "change_in_the_resistance_on_every_other_k_point_percent": 0.2}, "PBEsol+SOC": {"specific_resistance_fOhm_m2": 1.39, "conductance_per_fOhm_m2": 0.4393, "perfect_crystal's_ballistic_conductance_per_fOhm_m2": {"lower Ir": 1.79, "upper CoSi2": 0.829}, "percent_of_channels_reflected": {"lower Ir": 75.4, "upper CoSi2": 47.0}, "percent_that_must_reflect_for_want_of_a_channel_at_the_same_wavevector_of_this_cell": {"lower Ir": 54.0, "upper CoSi2": 0.0}, "change_in_the_resistance_on_every_other_k_point_percent": 0.4}}, "range_across_methods_as_percent_of_their_mean": 8.5, "what_it_adds_to_a_via_of_10_by_10_nm_in_r²SCAN_ohm": 14.4, "specific_resistance_if_the_join_scattered_every_electron_at_random_from_r²SCAN's_leads_fOhm_m2": 0.875}, "adhesion": {"lower Ir | upper CoSi2": {"work_of_adhesion_J_m2": {"r²SCAN": 3.88, "PBEsol": 4.04, "RPBE": 3.17}, "work_functions_of_the_parted_faces_in_r²SCAN_eV": {"lower half": 5.55, "upper half": 5.18}}}, "with_copper_for_comparison": {"Cu(111) | Ir(111)": {"specific_resistance_fOhm_m2": {"r²SCAN": 0.486, "PBEsol": 0.488, "LAK": 0.503, "PBEsol+SOC": 0.496}, "work_of_adhesion_J_m2": {"r²SCAN": 3.39, "PBEsol": 3.57, "RPBE": 2.62}}, "Cu(111) | Si-terminated CoSi2(111)": {"specific_resistance_fOhm_m2": {"r²SCAN": 1.72, "PBEsol": 1.65, "LAK": 1.78}, "work_of_adhesion_J_m2": {"r²SCAN": 2.65, "PBEsol": 2.8, "RPBE": 1.95}}}, "bonds_and_charges_in_r²SCAN": {"lower Ir | upper CoSi2": {"spacing_of_the_two_first_layers_A": 1.85, "their_ranges_of_heights_A": [1.17, 0.11], "pairs_of_the_two_materials": {"Ir-Si": {"shortest_A": 2.26, "within_3.02_A": {"per_nm2": 29.6, "mean_A": 2.55}}, "Ir-Co": {"shortest_A": 2.57, "within_3.25_A": {"per_nm2": 17.8, "mean_A": 2.76}}}, "atoms_at_the_interface": {"lower Ir": {"Ir": {"atoms": 13, "mean_bader_charge_e": -0.44}}, "upper CoSi2": {"Si": {"atoms": 7, "mean_bader_charge_e": 1.12}}}}, "the leads' deeper relaxed planes": {"lower Ir": {"Ir": {"atoms": 26, "mean_bader_charge_e": 0.0}}, "upper CoSi2": {"Si": {"atoms": 21, "mean_bader_charge_e": 0.59}, "Co": {"atoms": 7, "mean_bader_charge_e": -1.17}}}, "net_bader_charge_e_per_nm2": {"lower Ir": -6.6, "upper CoSi2": 6.6}}, "structure": {"about": "The relaxed slab. Its first 26 atoms and its next 42 are perfect crystal, which the lower and the upper lead continue.", "cell_A": [[9.8736, 0.0, 0.0], [-4.9368, 8.5508, 0.0], [0.0, 0.0, 35.0]], "atoms_A": [["Ir", 5.317, 4.385, 8.712], ["Ir", 4.557, 7.016, 8.712], ["Ir", 8.734, 1.096, 8.712], ["Ir", -1.899, 3.727, 8.712], ["Ir", -2.658, 6.358, 8.712], ["Ir", 1.519, 0.438, 8.712], ["Ir", 0.76, 3.07, 8.712], ["Ir", 0.0, 5.701, 8.712], ["Ir", -0.76, 8.332, 8.712], ["Ir", 3.418, 2.412, 8.712], ["Ir", 2.658, 5.043, 8.712], ["Ir", 1.899, 7.674, 8.712], ["Ir", 6.076, 1.754, 8.712], ["Ir", 4.177, 5.481, 6.5], ["Ir", 3.418, 8.112, 6.5], ["Ir", 7.595, 2.193, 6.5], ["Ir", 6.836, 4.824, 6.5], ["Ir", -3.798, 7.455, 6.5], ["Ir", 0.38, 1.535, 6.5], ["Ir", -0.38, 4.166, 6.5], ["Ir", -1.139, 6.797, 6.5], ["Ir", 3.038, 0.877, 6.5], ["Ir", 2.279, 3.508, 6.5], ["Ir", 1.519, 6.139, 6.5], ["Ir", 5.696, 0.219, 6.5], ["Ir", 4.937, 2.85, 6.5], ["Si", 7.111, 4.291, 23.415], ["Si", 0.764, 3.07, 23.415], ["Si", 4.29, 1.848, 23.415], ["Si", 7.816, 0.627, 23.415], ["Si", -3.468, 7.956, 23.415], ["Si", 0.058, 6.734, 23.415], ["Si", 3.585, 5.513, 23.415], ["Co", -2.057, 6.327, 24.198], ["Co", 1.469, 5.106, 24.198], ["Co", 4.995, 3.884, 24.198], ["Co", -1.352, 2.663, 24.198], ["Co", 2.174, 1.441, 24.198], ["Co", 5.7, 0.219, 24.198], ["Co", 4.29, 7.549, 24.198], ["Si", -0.647, 4.698, 24.982], ["Si", 2.879, 3.477, 24.982], ["Si", 6.406, 2.255, 24.982], ["Si", 0.058, 1.034, 24.982], ["Si", -1.352, 8.363, 24.982], ["Si", 2.174, 7.142, 24.982], ["Si", 5.7, 5.92, 24.982], ["Si", 4.995, 3.884, 26.501], ["Si", -1.352, 2.663, 26.501], ["Si", 2.174, 1.441, 26.501], ["Si", 5.7, 0.219, 26.501], ["Si", 4.29, 7.549, 26.501], ["Si", -2.057, 6.327, 26.501], ["Si", 1.469, 5.106, 26.501], ["Co", 5.7, 5.92, 27.284], ["Co", -0.647, 4.698, 27.284], ["Co", 2.879, 3.477, 27.284], ["Co", 6.406, 2.255, 27.284], ["Co", 0.058, 1.034, 27.284], ["Co", -1.352, 8.363, 27.284], ["Co", 2.174, 7.142, 27.284], ["Si", 7.111, 4.291, 28.068], ["Si", 0.764, 3.07, 28.068], ["Si", 4.29, 1.848, 28.068], ["Si", 7.816, 0.627, 28.068], ["Si", -3.468, 7.956, 28.068], ["Si", 0.058, 6.734, 28.068], ["Si", 3.585, 5.513, 28.068], ["Ir", 8.78, 1.078, 15.35], ["Ir", -1.846, 3.786, 15.271], ["Ir", -2.723, 6.348, 15.23], ["Ir", 1.444, 0.457, 15.27], ["Ir", 0.758, 3.071, 16.401], ["Ir", -0.039, 5.671, 15.349], ["Ir", -0.827, 8.321, 15.492], ["Ir", 3.411, 2.462, 15.35], ["Ir", 2.681, 4.969, 15.269], ["Ir", 1.943, 7.622, 15.493], ["Ir", 6.099, 1.82, 15.493], ["Ir", 5.338, 4.448, 15.23], ["Ir", 4.599, 6.967, 15.23], ["Ir", 7.607, 2.184, 13.157], ["Ir", 6.848, 4.8, 13.042], ["Ir", -3.783, 7.478, 13.042], ["Ir", 0.373, 1.56, 13.104], ["Ir", -0.355, 4.16, 13.104], ["Ir", -1.129, 6.823, 13.131], ["Ir", 3.04, 0.892, 13.157], ["Ir", 2.261, 3.489, 13.104], ["Ir", 1.504, 6.134, 13.157], ["Ir", 5.697, 0.22, 13.191], ["Ir", 4.955, 2.829, 13.132], ["Ir", 4.151, 5.484, 13.042], ["Ir", 3.39, 8.109, 13.132], ["Ir", 6.459, 3.276, 10.895], ["Ir", 5.696, 5.92, 10.872], ["Ir", -0.008, 0.005, 10.892], ["Ir", -0.759, 2.632, 10.91], ["Ir", -1.511, 5.267, 10.892], ["Ir", -2.269, 7.903, 10.895], ["Ir", 1.897, 1.975, 10.909], ["Ir", 1.139, 4.602, 10.911], ["Ir", 0.386, 7.24, 10.915], ["Ir", 4.557, 1.309, 10.915], ["Ir", 3.797, 3.938, 10.893], ["Ir", 3.025, 6.581, 10.895], ["Ir", 7.207, 0.661, 10.915], ["Si", 1.441, 5.376, 17.214], ["Si", 5.002, 3.661, 17.326], ["Si", 8.295, 2.508, 17.214], ["Si", 2.415, 1.327, 17.215], ["Si", 5.696, 0.22, 17.282], ["Si", 4.088, 7.65, 17.326], ["Si", -1.877, 6.448, 17.327], ["Co", 2.138, 7.206, 18.208], ["Co", 5.696, 5.92, 17.608], ["Co", -0.71, 4.638, 17.81], ["Co", 2.852, 3.558, 17.81], ["Co", 6.362, 2.196, 18.208], ["Co", 0.136, 1.013, 17.809], ["Co", -1.284, 8.358, 18.207], ["Si", 3.614, 5.523, 18.777], ["Si", 7.081, 4.317, 18.776], ["Si", 0.76, 3.07, 18.807], ["Si", 4.23, 1.877, 18.909], ["Si", 7.865, 0.661, 18.909], ["Si", -3.481, 7.922, 18.776], ["Si", 0.058, 6.672, 18.909], ["Si", -0.667, 4.678, 20.252], ["Si", 2.867, 3.502, 20.252], ["Si", 6.398, 2.256, 20.438], ["Si", 0.082, 1.028, 20.252], ["Si", -1.353, 8.359, 20.438], ["Si", 2.174, 7.145, 20.438], ["Si", 5.697, 5.919, 20.206], ["Co", 0.046, 6.684, 21.144], ["Co", 3.621, 5.493, 21.056], ["Co", 7.107, 4.334, 21.056], ["Co", 0.761, 3.069, 21.037], ["Co", 4.249, 1.882, 21.144], ["Co", 7.862, 0.643, 21.144], ["Co", -3.506, 7.931, 21.056], ["Si", 1.501, 5.077, 21.899], ["Si", 5.012, 3.902, 21.912], ["Si", -1.345, 2.705, 21.899], ["Si", 2.132, 1.427, 21.898], ["Si", 5.699, 0.22, 21.908], ["Si", 4.295, 7.524, 21.912], ["Si", -2.083, 6.333, 21.912]]}, "run_times": ["r²SCAN relaxation of a bulk crystal, in our DFT code (1 atoms): 6 s on 8 vCPUs (AMD EPYC).", "r²SCAN relaxation of a bulk crystal, in our DFT code (3 atoms): 5 s on 16 vCPUs (AMD EPYC).", "r²SCAN relaxation of the bulk crystals on their common plane lattice, in our DFT code (3 atoms): 17 s on 16 vCPUs (AMD EPYC).", "search for the stack's forms with the learned potentials PET-MAD-XS and PET-MAD, 2 runs (149 atoms): 711 to 752 s each on 16 vCPUs (AMD EPYC).", "r²SCAN relaxation of the stack, in our DFT code, 6 runs (146 to 149 atoms): 32 to 45 s each on one H100.", "r²SCAN single point of a strained bulk crystal, in our DFT code (1 atoms): 71 s on 16 vCPUs (Intel Xeon).", "r²SCAN relaxation of the stack, in our DFT code (148 atoms): 812 s on 32 vCPUs (Intel Xeon).", "r²SCAN single point, in our DFT code (149 atoms): 1,505 s on 32 vCPUs (AMD EPYC).", "r²SCAN relaxation of one of the parted halves, in our DFT code, 2 runs (65 to 84 atoms): 176 to 255 s each on 16 vCPUs (Intel Xeon).", "r²SCAN single point, in our DFT code, 2 runs (65 to 84 atoms): 673 to 1,425 s each on 16 vCPUs (AMD EPYC).", "PBEsol relaxation of a bulk crystal, in our DFT code (1 atoms): 5 s on 8 vCPUs (AMD EPYC).", "PBEsol relaxation of a bulk crystal, in our DFT code (3 atoms): 5 s on 16 vCPUs (AMD EPYC).", "PBEsol single point, in our DFT code, 2 runs (65 to 84 atoms): 419 to 538 s each on 16 vCPUs (AMD EPYC).", "RPBE relaxation of a bulk crystal, in our DFT code (1 atoms): 5 s on 8 vCPUs (AMD EPYC).", "RPBE relaxation of a bulk crystal, in our DFT code (3 atoms): 14 s on 16 vCPUs (Intel Xeon).", "RPBE single point, in our DFT code, 2 runs (65 to 84 atoms): 634 to 1,040 s each on 16 vCPUs (AMD EPYC, Intel Xeon).", "PBEsol single point, in our DFT code (149 atoms): 1,647 s on 32 vCPUs (Intel Xeon).", "RPBE single point, in our DFT code (149 atoms): 1,188 s on 32 vCPUs (Intel Xeon).", "r²SCAN transmission in our DFT code (277 atoms): 4,213 s on 32 vCPUs (AMD EPYC).", "PBEsol transmission in our DFT code (277 atoms): 2,689 s on 32 vCPUs (Intel Xeon).", "LAK transmission in our DFT code (277 atoms): 11,588 s on 32 vCPUs (Intel Xeon).", "PBEsol+SOC transmission in our DFT code (277 atoms): 996 s on one H100."]}